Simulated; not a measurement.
{"formula": "ZnIn2TeSe3", "space_group": "P1", "property": "point defect", "of": {"defect": "Se on Te's site"}, "method": {"name": "HSE06 supercell at one k-point, with the atoms held where r²SCAN+rVV10 left them after a search in PBEsol, and corrected for its size", "program": "VASP 6.6.1, with our DFT code for the band gap and the permittivities, and pydefect 0.10.1 for the correction"}, "notes": ["Charges from +2 to −2 were calculated, in a supercell of 49 atoms whose images lie 11.0 Å apart. There, at one mean-value k-point, away from Γ, VASP relaxed 18 defect structures with PBEsol, and then, with r²SCAN+rVV10, the best at each charge that the defect held. A relaxation stops, often at its first step in the second functional, once it is predicted to gain under 4 meV more in the first or 8 meV in the second, and that gain is counted. One that runs out of steps may have up to 50 meV left. The size correction (after Kumagai and Oba) uses a static permittivity of 10.3 to 11.1 by axis.", "An electron that might trap itself beside it wasn't sought. Only the nearest neighbours are listed, so longer bonds may be left out.", "The remaining notes are on the crystal's structure and ground state.", "The gap in r²SCAN+rVV10 is typically 20 to 30% too narrow, by our tests."], "values": {"host_band_gap_eV": 1.66, "stable_charges": [0], "transition_levels": []}, "structure": {"cell": {"a": 5.817, "b": 5.836, "c": 7.105, "alpha": 113.3, "beta": 113.18, "gamma": 90.82}, "sites": [["Zn", "1a", 0, 0, 0], ["In", "1a", 0.2588, 0.7745, 0.5139], ["In", "1a", 0.4881, 0.5154, 0.0026], ["Te", "1a", 0.8619, 0.3536, 0.2822], ["Se", "1a", 0.0892, 0.1414, 0.7466], ["Se", "1a", 0.385, 0.9214, 0.26], ["Se", "1a", 0.6464, 0.6243, 0.7455]], "relaxed_in": "r²SCAN+rVV10", "starting_structure": "a calculated one from the Open Quantum Materials Database"}, "ground_state": {"method": "r²SCAN+rVV10", "program": "our DFT code", "energy_above_hull_meV_per_atom": 9, "magnetic_order": "none"}, "notes_on_the_results": {"notes": ["VASP then ran HSE06 on one of the defect's structures and on the perfect cell, with the atoms held. Those are the states that were stable in r²SCAN or might become so, and the hybrid hasn't tested any other charge. The valence-band top is the perfect cell's highest level, moved by r²SCAN's step from its k-point to the true top, and the gap of 1.7 eV is HSE06's by our DFT code. These values leave out spin–orbit coupling, which narrows the ground state's gap by 0.10 eV.", "The defect is neutral at every Fermi level, with no level found in the gap. No positive state was found to be stable in the gap. No negative state was found to be stable in the gap.", "Counting from the valence-band top, the study from r²SCAN+rVV10's energies, in the same gap, has no level in the gap.", "At a charge of 0, it has 1 Zn at 2.48 Å and 2 In at 2.62 Å, where Te had 1 Zn at 2.64 Å and 2 In at 2.78 Å."], "on_the_method": {"known_error": "This sort of defect wasn't checked systematically, but donors' levels deeper than 0.1 eV were 0.3 eV from measured ones on average, and anion vacancies' 0.5 eV."}}, "run_times": {"this_property": ["Our DFT code, r²SCAN single point (7 atoms, 4×4×4 k-mesh): 17 s on 4 vCPUs (AMD EPYC).", "Our DFT code, r²SCAN single point (7 atoms, 240 k-points): 18 s on 16 vCPUs (AMD EPYC).", "Our DFT code, r²SCAN single point with band energies (7 atoms, 4×4×4 k-mesh, bands at 196 k-points): 18 s on 16 vCPUs (AMD EPYC).", "Our DFT code, r²SCAN single point with band energies (7 atoms, 4×4×4 k-mesh, bands at 7 k-points): 17 s on 4 vCPUs (AMD EPYC).", "Our DFT code, HSE06 single point with band energies (7 atoms, 100 k-points, bands at 2 k-points): 4.0 min on 16 vCPUs (AMD EPYC).", "Our DFT code, r²SCAN single point with band energies (7 atoms, 100 k-points, bands at 4 k-points): 18 s on 4 vCPUs (AMD EPYC).", "Our DFT code, r²SCAN DFPT Γ-point phonons, permittivity and Born charges with their ground state (7 atoms, 150 k-points, 648-point k-mesh for the density and further k-points of its own for the field's response): 4.7 min on 16 vCPUs (AMD EPYC).", "pydefect, finite-size charge corrections, 20 runs: 2 to 4 s each on 4 vCPUs, summing to 51 s.", "Its runs, timed or not, include those on the perfect crystal, and the semilocal search for the defect's structures."]}}